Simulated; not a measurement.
{"material": "amorphous Hf₇₆La₁₉Si₅ oxide", "family": "amorphous high-κ oxides", "design": {"base": "Hf", "second": "La", "second_percent": 19, "third": "Si", "third_percent": 5, "fourth": null, "fourth_percent": 0, "nitrogen": 0}, "nominal_atomic_percent": {"Hf": 26.16, "La": 6.54, "O": 65.58, "Si": 1.72}, "method": "One cell of this glass, which learned potentials quenched from the melt and DFT then relaxed. One cell's values scatter about the glass's. Springs kept the hot anions from pairing. So fast a quench leaves more disorder than a real glass has, and the composition may really crystallise or unmix. VASP then calculated the cells in r²SCAN+rVV10 at one k-point, without spin. A cell counts as relaxed if no force is over 0.15 eV/Å. A learned potential proposes how the ions follow a strain or a field, and directions in which it slides are pinned. That can leave one cell's modulus a fifth too high. The moduli are Voigt's averages, an upper bound. Neighbours are counted within 1.32 times the cation's usual distance to its three nearest anions, and their means are over the cations. The mean bond length averages each kind of bond's median. The formation energy is from the elements' crystals and molecules, whose runs had their own cutoff and k-meshes, with no correction. The electrons' responses are plain r²SCAN's. The spectrum is of independent electrons on a finer mesh, with the empty bands raised by HSE06's shift. Tauc's line is fitted where α is 30,000 to 200,000 per cm, and no gap is given where it ends well below the cells' lowest transitions. The index is at 633 nm, from ε∞ in a finite field, with that spectrum's dispersion.", "check_against_measurements": {"summary": "Against measurements on dense films and bulk glasses of oxides and oxynitrides, this method's mean error, and its root-mean-square error in a change, were: density 1% low and 5% (45 cases); Young's modulus 18% low and 21% (29 cases); index 1% high and 3% (34 cases); dielectric constant κ 3% low and 37% (76 cases); Tauc gap 13% low and 23% (31 cases, and 1 with no value). Over amorphous materials of all sorts, they were 1% high and 2% for 50 bond lengths, and 1% high and 13% for 53 coordination numbers. No formation energy or thermal conductivity was compared.", "properties": {"density": {"bar": "met", "least_change_taken_as_resolved": "12%"}, "Young's modulus": {"bar": "missed, with an error in a change of 21% (23% among films), against a bar of 11% and 64% for predicting no change", "least_change_taken_as_resolved": "26%"}, "refractive index": {"bar": "missed, with an error in a change of 4.1% among films, against a bar of 3.5% and 19% for predicting no change", "least_change_taken_as_resolved": "7%"}, "dielectric constant κ": {"bar": "missed, with an error in a change of 37% (45% among films), against a bar of 15% and 90% for predicting no change", "least_change_taken_as_resolved": "57%"}, "Tauc gap": {"bar": "missed, with an error in a change of 23%, against a bar of 9% and 39% for predicting no change", "least_change_taken_as_resolved": "26%"}, "mean bond length": {"bar": "missed, with an error in a change of 2.7% among films, against a bar of 2% and 22% for predicting no change", "least_change_taken_as_resolved": "4%"}, "mean coordination number": {"bar": "missed, with an error in a change of 13% (15% among films), against a bar of 10% and 69% for predicting no change", "least_change_taken_as_resolved": "17%"}}}, "atoms_in_the_cell": {"Hf": 26, "La": 6, "O": 65, "Si": 2}, "density_g_per_cm3": 8.556, "youngs_modulus_gpa": 133.984, "mean_coordination": 6.412, "mean_bond_length_angstrom": 2.178, "formation_energy_ev_per_atom": -3.711, "bulk_modulus_gpa": 121.215, "shear_modulus_gpa": 50.915, "failures": [], "structure_from_the_learned_potential": {"cubic_cell_side_angstrom": 10.876, "positions_angstrom": {"Hf": [[10.161, 10.279, 10.418], [9.887, 6.982, 8.961], [10.181, 8.658, 3.716], [9.948, 2.451, 0.852], [5.811, 0.76, 10.241], [6.277, 0.252, 6.986], [7.113, 4.664, 0.128], [3.642, 2.446, 8.298], [4.55, 5.73, 7.547], [6.673, 3.555, 4.713], [3.971, 1.307, 4.855], [2.042, 6.648, 5.482], [2.63, 10.864, 10.436], [8.21, 8.704, 6.042], [10.221, 5.812, 1.091], [0.4, 1.952, 8.82], [4.281, 2.44, 1.746], [4.698, 9.614, 1.875], [7.187, 7.315, 2.659], [9.921, 5.335, 4.863], [1.255, 3.772, 2.895], [4.489, 8.792, 5.217], [1.971, 7.94, 9.629], [1.492, 3.75, 6.292], [7.69, 5.607, 7.21], [1.327, 0.37, 3.004]], "La": [[9.406, 1.676, 5.546], [6.798, 8.192, 9.915], [2.483, 4.814, 10.411], [7.712, 0.165, 2.818], [4.41, 5.584, 3.2], [1.357, 10.129, 6.951]], "O": [[1.108, 9.094, 2.695], [0.193, 3.398, 4.758], [9.469, 5.366, 7.973], [3.848, 1.823, 10.553], [7.373, 4.18, 8.955], [4.629, 10.449, 3.757], [7.969, 1.832, 7.641], [8.678, 4.003, 1.152], [1.253, 6.563, 1.711], [0.623, 8.028, 8.187], [2.826, 9.515, 8.898], [4.959, 3.031, 3.622], [2.992, 4.131, 1.739], [7.915, 10.756, 5.847], [9.16, 8.646, 10.165], [0.418, 5.48, 6.27], [2.242, 0.991, 8.647], [0.677, 1.237, 10.769], [7.914, 2.244, 3.768], [5.511, 3.819, 0.992], [1.676, 3.519, 8.549], [10.389, 4.922, 2.954], [3.434, 6.673, 9.251], [9.115, 0.555, 0.86], [5.332, 1.477, 8.401], [6.488, 6.44, 0.933], [9.263, 7.294, 2.26], [4.304, 4.184, 8.892], [10.179, 10.707, 3.473], [2.684, 5.328, 6.939], [10.405, 0.075, 8.59], [3.272, 8.182, 1.262], [3.22, 2.577, 6.321], [0.48, 4.008, 0.778], [5.965, 4.652, 6.399], [2.603, 8.517, 6.011], [8.465, 4.07, 5.707], [1.074, 9.464, 10.821], [2.672, 2.061, 3.228], [7.287, 2.144, 10.351], [8.408, 6.67, 5.476], [9.585, 2.778, 9.588], [2.343, 4.792, 4.393], [5.876, 1.785, 5.623], [0.551, 6.376, 10.22], [8.308, 7.746, 7.831], [5.663, 0.849, 1.528], [0.185, 2.04, 2.481], [4.598, 10.034, 10.698], [10.14, 9.171, 5.705], [8.074, 8.831, 3.899], [5.352, 7.996, 3.362], [6.206, 6.483, 8.409], [0.273, 7.059, 4.429], [6.72, 5.406, 3.55], [0.431, 1.979, 6.838], [2.848, 7.391, 3.659], [2.012, 0.254, 4.829], [2.89, 0.053, 1.634], [8.761, 6.093, 10.528], [4.301, 10.723, 6.311], [6.759, 10.362, 8.972], [4.372, 6.759, 5.682], [6.147, 8.991, 6.345], [6.675, 9.112, 1.461]], "Si": [[2.06, 7.811, 2.302], [8.023, 2.682, 8.987]]}}, "structure_relaxed_by_dft": {"cubic_cell_side_angstrom": 10.844, "positions_angstrom": {"Hf": [[10.133, 10.256, 10.407], [9.879, 6.949, 8.909], [10.15, 8.632, 3.695], [9.888, 2.443, 0.879], [5.81, 0.747, 10.206], [6.263, 0.245, 6.956], [7.068, 4.644, 0.102], [3.632, 2.44, 8.299], [4.545, 5.719, 7.525], [6.656, 3.542, 4.691], [3.957, 1.326, 4.842], [2.027, 6.643, 5.482], [2.628, 10.827, 10.403], [8.186, 8.673, 6.02], [10.174, 5.783, 1.067], [0.402, 1.965, 8.824], [4.261, 2.413, 1.742], [4.678, 9.573, 1.868], [7.162, 7.283, 2.647], [9.892, 5.319, 4.84], [1.245, 3.782, 2.882], [4.464, 8.777, 5.2], [1.968, 7.919, 9.568], [1.495, 3.757, 6.292], [7.675, 5.573, 7.187], [1.307, 0.371, 2.981]], "La": [[9.394, 1.676, 5.513], [6.803, 8.155, 9.89], [2.523, 4.817, 10.408], [7.643, 0.148, 2.86], [4.382, 5.572, 3.202], [1.342, 10.122, 6.936]], "O": [[1.082, 9.058, 2.641], [0.202, 3.408, 4.748], [9.455, 5.312, 7.946], [3.831, 1.825, 10.517], [7.345, 4.166, 8.894], [4.634, 10.426, 3.743], [7.955, 1.806, 7.617], [8.64, 4.023, 1.143], [1.274, 6.467, 1.756], [0.648, 7.968, 8.103], [2.845, 9.495, 8.865], [4.934, 3.012, 3.618], [2.988, 4.115, 1.745], [7.884, 10.725, 5.776], [9.168, 8.61, 10.106], [0.411, 5.478, 6.258], [2.222, 0.988, 8.626], [0.658, 1.219, 10.768], [7.903, 2.251, 3.73], [5.477, 3.811, 0.994], [1.698, 3.511, 8.566], [10.332, 4.901, 2.934], [3.449, 6.661, 9.223], [9.044, 0.553, 0.861], [5.31, 1.446, 8.371], [6.445, 6.412, 0.927], [9.238, 7.273, 2.236], [4.323, 4.174, 8.873], [10.136, 10.678, 3.457], [2.665, 5.327, 6.951], [10.384, 0.078, 8.58], [3.254, 8.134, 1.241], [3.216, 2.576, 6.312], [0.473, 3.987, 0.766], [5.934, 4.635, 6.37], [2.595, 8.509, 6.014], [8.437, 4.051, 5.692], [1.083, 9.426, 10.773], [2.658, 2.054, 3.213], [7.241, 2.178, 10.327], [8.385, 6.649, 5.442], [9.547, 2.773, 9.581], [2.338, 4.797, 4.39], [5.872, 1.78, 5.602], [0.56, 6.394, 10.218], [8.291, 7.689, 7.797], [5.65, 0.839, 1.52], [0.173, 2.045, 2.492], [4.593, 9.997, 10.665], [10.119, 9.151, 5.689], [8.047, 8.781, 3.896], [5.339, 7.965, 3.349], [6.195, 6.456, 8.401], [0.276, 7.033, 4.396], [6.696, 5.382, 3.542], [0.415, 2.008, 6.842], [2.846, 7.435, 3.673], [1.984, 0.254, 4.805], [2.895, 0.055, 1.632], [8.715, 6.082, 10.464], [4.285, 10.695, 6.282], [6.77, 10.333, 8.947], [4.347, 6.74, 5.663], [6.133, 8.96, 6.329], [6.664, 9.081, 1.457]], "Si": [[2.047, 7.767, 2.293], [8.0, 2.673, 8.954]]}}, "run_times": ["melt and quench on the learned potential PET-MAD-S 1.6 (with VASP's single points, to correct its pressure), 6 runs (99 to 101 atoms): 4,861 to 7,745 s each on 4 vCPUs (AMD EPYC, Intel Xeon).", "r²SCAN+rVV10 relaxation in VASP, 6 runs (99 to 101 atoms): 442 to 1,545 s each on 16 vCPUs (AMD EPYC, Intel Xeon).", "r²SCAN response to a field in VASP, 4 runs (99 to 101 atoms): 1,704 to 5,478 s each on 16 vCPUs (AMD EPYC).", "r²SCAN+rVV10 force constants in VASP, 4 runs (99 to 101 atoms): 669 to 1,116 s each on 16 vCPUs (AMD EPYC, Intel Xeon).", "r²SCAN+rVV10 elastic constants in VASP, 6 runs (99 to 101 atoms): 1,174 to 3,517 s each on 16 vCPUs (AMD EPYC, Intel Xeon).", "HSE06 levels in VASP, 4 runs (99 to 101 atoms): 296 to 371 s each on 16 vCPUs (AMD EPYC).", "r²SCAN optical spectrum in VASP, 4 runs (99 to 101 atoms): 688 to 1,186 s each on 16 vCPUs (AMD EPYC).", "r²SCAN response to a field in VASP (again, by damped steps, as the Born charges had missed their sum rule) (101 atoms): 3,043 s on 16 vCPUs (Intel Xeon)."]}